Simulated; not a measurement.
{"formula": "Mo2Si", "space_group": "I4/mcm", "property": "electron–phonon coupling and superconductivity", "method": {"name": "Harmonic phonons and their coupling to the electrons by linear response in r²SCAN, without spin–orbit coupling, and then the isotropic Eliashberg equations, with an assumed μ* of 0.13, the conventional value (arXiv:cond-mat/9604124), which we take at the phonons' root mean square energy", "program": "dft", "known_error": "In our tests on 39 superconductors it gave 0.3 to 5.5 times the measured transition temperature, and typically 1.3 times, on 20 its λ was typically 1.5 times the value inferred from experiment, and a few metals that hardly superconduct, or don't, got transitions of up to 12 K."}, "notes": ["The mesh of phonons stands for a supercell 15 Å wide. The electrons' smearing of 0.4 eV, with which the phonons were calculated, can hide a weak charge-density wave. For the sums over the Fermi surface, the phonons and their coupling were interpolated onto a much denser mesh.", "Our own script gets the gap at 0 K, which is Δ and not 2Δ, from the isotropic transition by Mitrović's fit, the coherence length from that gap, and the penetration depth from λ and the plasma energy, as means over directions for a crystal without defects."], "caution": "Some of these results are doubtful; see the notes after them.", "structure": {"cell": {"a": 5.93, "c": 4.922}, "sites": [["Mo", "8h", 0.1578, 0.6578, 0], ["Si", "4a", 0, 0, 0.25]], "relaxed_in": "r²SCAN", "starting_structure": "a calculated one from the Alexandria database"}, "values": {"electron_phonon_coupling_lambda": 0.67, "lambda_by_the_element_that_moves": {"Mo": 0.59, "Si": 0.07}, "three_lowest_branches_share_of_lambda_percent": 29, "most_strongly_coupled_share_of_the_zone_that_gives_half_of_lambda_percent": 46, "superconducting_temperature_K": 5.1, "superconducting_temperature_at_other_mu_star_K": {"0.10": 7.0, "0.16": 3.5}, "superconducting_temperature_anisotropic_K": 5.2, "superconducting_temperature_by_mcmillans_formula_K": 5.4, "superconducting_temperature_by_allen_and_dynes_formula_K": 5.6, "superconducting_gap_meV": 0.78, "gap_spread_percent": 37, "london_penetration_depth_nm": 53, "coherence_length_nm": 71, "sommerfeld_coefficient_with_phonon_enhancement_mJ_per_K2_per_mol_of_formula_units": 7.9, "states_of_both_spins_at_fermi_level_per_eV_per_atom": 0.67, "plasma_energy_eV": 4.8, "root_mean_square_fermi_speed_1e6_m_per_s": 0.44, "coupling_weighted_logarithmic_mean_phonon_energy_meV": 20, "coupling_weighted_root_mean_square_phonon_energy_meV": 24, "lambda_times_mean_square_phonon_energy_meV2": 370, "phonon_energy_below_which_half_of_lambda_lies_meV": 20, "highest_phonon_energy_meV": 61}, "ground_state": {"method": "r²SCAN", "program": "dft", "energy_above_hull_meV_per_atom": 61, "magnetic_order": "none"}, "notes_on_the_results": {"notes": ["The density of states is averaged over much less than 0.1 eV, and a mean over that range differs from it.", "The anisotropic transition temperature is from equations that let the gap vary over the Fermi surface, and follow the density of states away from the Fermi level. At a quarter of that temperature, the middle 90% of the states at the Fermi level have gaps of 0.66 to 0.95 meV, a spread of 37% of their mean.", "With an eighth of the points on the mesh for the Fermi surface, λ comes out 1% lower, and the transition 0.2 K lower. The full mesh's density of states is within 3% of the converged one. The phonons' own mesh wasn't refined. The phonons were calculated directly at none of the wavevectors that would double the primitive cell, so an instability there could be missed."]}, "run_times": {"this_property": ["r²SCAN single point, 2 runs (6 atoms): 3 s (5×5×5 k-mesh) and 7 s (10×10×10 k-mesh) on 4 vCPUs (AMD EPYC 9R45).", "r²SCAN relaxation (6 atoms, 8×8×8 k-mesh, 3 steps): 6 s on 4 vCPUs (Intel Xeon 6975P-C).", "r²SCAN DFPT electron–phonon coupling with its ground state, Boltzmann resistivity and Eliashberg equations (6 atoms, 6×6×6 k-mesh, 3×3×3 q-mesh, 18×18×18 fine k- and q-mesh): 57 min on 16 vCPUs (Intel Xeon).", "Together these used 15 vCPU-hours."]}}